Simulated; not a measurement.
{"film": "amorphous SiOₓ with x = 1.75", "guest": "Tl", "charge": "+1", "method": "Plane-wave PAW DFT in our DFT code, at Γ, in fixed periodic cells with one added atom of the guest. Many starts were proposed by a learned potential, and r²SCAN found every structure here, with a cutoff of 330 eV, coarse grids and a held total spin. Energies are single points at those structures, with a free spin and the program's search for lower electronic states, in r²SCAN, r²SCAN+rVV10 and PBEsol at 570 eV, and in HSE06 and DD-PBE0 at 510 eV. (The cutoffs are smooth, and the program's warnings quote their upper ends, 10% higher.) Another method may prefer another site, spin or path than r²SCAN's. DD-PBE0 is PBE0 with 1/ε∞ of exact exchange, here 0.43. A full shell with a wide gap was tested for a magnetic state only in r²SCAN. There is no spin–orbit coupling, and no thermal or zero-point term. A cell's highest filled and lowest empty Kohn–Sham levels are given where they lie at the guest, shifted for its images, which can put them outside the gap.", "cells": "The film is modelled by 5 periodic cells, with no surface, which were chosen from 12 for a low energy and a wide gap. Each was built from chosen groups, with no dangling bond, by Wooten, Winer and Weaire's bond switching on our own rough springs, at a chosen 2.2 g/cm³, so its chemistry is assumed, and a deposited film has more defects. The learned potential PET-MAD-S 1.6 then relaxed each, with or without a brief anneal, and kept whichever of 30 or more local disturbances lowered it, and r²SCAN+rVV10 relaxed it to zero stress. This record uses 2 of them.", "check_against_measurements": "This film and charge haven't been checked. In the method's main check, which it missed, singly charged ions' barriers in SiO₂ and As₂Se₃ were about a quarter too low. Six looser comparisons were from 56% too low to 31% too high, and four disputed or doubtful measurements were missed by factors of 2 to 9.", "known_errors": "Cells' barriers scatter by a median 21% of their mean. A missed chain leaves a barrier too high, and a missed site too low. Searched twice as hard from another seed, 11 barriers under 2.8 eV moved by a mean of 7% (37% at worst). Higher ones are usually too high: 11 moved by a mean of 12% (39% at worst), mostly downwards. The RPA, at r²SCAN's structures, differed from 113 full shells' barriers by a mean of 4%, and VASP's r²SCAN from 14 barriers by 1%. In cells four times as large, 9 barriers at charge +1 moved by a mean of 1.4%, and 3 other saddles weren't found again. Real films have rarer and deeper traps, and other defects, than a few small cells do.", "film_alone": {"atoms_in_a_cell": {"Si": 40, "O": 70}, "density_g_per_cm3": 2.28, "r²SCAN_permittivity_at_Γ_as_a_median_of_three_cells": {"static": 4.16, "optical": 2.35}, "gap_at_Γ_eV": {"r²SCAN": 4.88, "r²SCAN+rVV10": 4.83, "PBEsol": 4.38, "HSE06": 5.78, "DD-PBE0": 8.06}}, "definitions": "A cell's barrier is the highest top on the lowest chain of hops found that takes the guest from its lowest site to a site at least 10 Å away, and counts from the lowest site. The search, in r²SCAN, pulled the guest from the low sites in many directions, ran elastic bands between some of them, converged the saddles that mattered, and relaxed to both sides of each. The other methods were run only at the first site and r²SCAN's one or two highest tops, so they can miss their own highest. It's that atom's own barrier, with no field and no other defect. The charge is the whole cell's, and the barrier has no correction for its images. The film's strain energy is that of its atoms as they stand, with the guest taken away, over the untouched film. Its lasting change compares the last site with the first, each emptied and relaxed. Two of the film's atoms count as bonded up to 0.33 Å over their covalent radii's sum, unless both are Si, Ge, B or P and they share two or more N, O or C neighbours. A bond is listed as broken or made only if their distance also changes by over 0.5 Å, and a metal's contacts with metals, Si or Ge aren't listed.", "this_charge's_mean_energy_over_the_stablest_at_mid-gap_eV": {"r²SCAN": 0.0, "HSE06": 0.0}, "mean_barrier_eV": {"r²SCAN": 1.27, "r²SCAN+rVV10": 1.26, "PBEsol": 1.1, "HSE06": 1.31, "DD-PBE0": 1.22}, "methods_spread_percent_of_r²SCAN's": 17, "methods_agree_on_the_cells'_order": true, "rates": {"about": "log₁₀ of the rate a second of such a move, from each method's mean barrier, with an assumed prefactor of 10¹³ a second, no field, and the film and the charge unchanged. An error of 0.2 eV is 1.5 powers of ten at 400 °C.", "100 °C": {"r²SCAN": -4.2, "r²SCAN+rVV10": -4.0, "PBEsol": -1.9, "HSE06": -4.7, "DD-PBE0": -3.5, "r²SCAN's_slowest_and_fastest_cells": [-11.4, 3.1]}, "400 °C": {"r²SCAN": 3.5, "r²SCAN+rVV10": 3.6, "PBEsol": 4.8, "HSE06": 3.2, "DD-PBE0": 3.9, "r²SCAN's_slowest_and_fastest_cells": [-0.6, 7.5]}}, "by_cell": {"cell 1": {"search": "139 pulls and 2 bands met 14 sites and 7 converged saddles, in 4,106 force calls, of which the last 3,610 gained little or nothing.", "barrier_eV": {"r²SCAN": 1.81, "r²SCAN+rVV10": 1.8, "PBEsol": 1.56, "HSE06": 1.84, "DD-PBE0": 1.73, "r²SCAN in VASP 6.6.1": 1.82}, "r²SCAN": {"lowest_site": {"film's_bonds_changed": "none", "neighbours_Å": "none (the nearest is O at 3.00)", "cell's_moment_μB": 0, "lowest_empty_level": {"over_the_film's_valence_edge_eV": 3.25, "share_on_the_guest": 0.59}, "film's_strain_energy_eV": 0.23, "atoms_within_3.6_Å_of_the_guest_xyz": "O 2.20 0.17 -2.03; O 1.40 -2.28 1.41; O -1.15 -2.44 1.43; O 0.92 -1.96 -2.22; O -3.06 0.28 0.47; O 0.26 3.10 -0.59; O 3.13 0.61 0.41; O -2.22 2.49 -0.65; Si 0.19 -3.33 1.16"}, "highest_top": {"distance_from_the_lowest_site_Å": 11.1, "film's_bonds_changed_since_then": "none", "neighbours_Å": "O 2.54, O 2.54, O 2.65", "cell's_moment_μB": 0, "lowest_empty_level": {"over_the_film's_valence_edge_eV": 3.36, "share_on_the_guest": 0.55}, "film's_strain_energy_eV": 0.86, "atoms_within_3.6_Å_of_the_guest_xyz": "O 0.85 -0.08 -2.39; O 1.73 -1.76 -0.64; O -0.69 -1.20 2.27; O -1.90 2.00 -0.20; Si -0.81 0.34 2.77; O 0.68 1.00 2.83; O 0.53 3.05 -0.11; Si 2.11 -1.06 -2.05; Si -2.21 1.74 1.41; Si -0.85 2.98 -1.00; O -0.40 2.25 -2.38; Si 0.18 1.10 -3.33; O 0.65 -3.18 1.36"}, "hops": [{"top_eV": 1.53, "neighbours_at_the_top_Å": "O 2.51, O 2.60", "next_site_eV": 0.05, "neighbours_there_Å": "none (the nearest is O at 2.84)", "guest_moves_Å": 8.3, "film's_largest_move_Å": 0.1, "lesser_sites_passed": 2}, {"top_eV": 1.81, "neighbours_at_the_top_Å": "O 2.54, O 2.54, O 2.65", "next_site_eV": 0.17, "neighbours_there_Å": "none (the nearest is O at 2.94)", "guest_moves_Å": 6.7, "film's_largest_move_Å": 0.2, "lesser_sites_passed": 1}], "film's_bonds_changed_at_the_end": "none", "lasting_change_in_the_film_eV": 0.0}}, "cell 2": {"search": "172 pulls and 2 bands met 17 sites and 3 converged saddles, in 3,477 force calls, until nothing was left to try.", "barrier_eV": {"r²SCAN": 0.73, "r²SCAN+rVV10": 0.72, "PBEsol": 0.64, "HSE06": 0.78, "DD-PBE0": 0.71}, "r²SCAN": {"lowest_site": {"film's_bonds_changed": "none", "neighbours_Å": "none (the nearest is O at 2.89)", "cell's_moment_μB": 0, "film's_strain_energy_eV": 0.21, "atoms_within_3.6_Å_of_the_guest_xyz": "O 2.36 -1.38 -0.92; O 0.84 -2.73 0.59; O 1.78 2.04 1.39; O -0.58 2.84 1.12; O -2.48 0.18 -1.98; O -3.08 0.61 0.60; O 1.25 0.11 3.22; Si 2.09 -2.90 -0.42"}, "highest_top": {"distance_from_the_lowest_site_Å": 2.7, "film's_bonds_changed_since_then": "none", "neighbours_Å": "O 2.64, O 2.66", "cell's_moment_μB": 0, "lowest_empty_level": {"over_the_film's_valence_edge_eV": 3.26, "share_on_the_guest": 0.59}, "film's_strain_energy_eV": 0.41, "atoms_within_3.6_Å_of_the_guest_xyz": "O -2.56 0.65 0.06; O 2.10 -0.42 1.58; O -0.12 0.68 -2.64; O -0.02 -1.54 2.52; O 2.68 -1.50 -0.69; O -1.50 2.54 -1.25; Si 3.26 -0.54 0.45; O -2.46 -0.83 2.17; O 1.13 -1.65 -2.75; Si 1.59 -1.62 2.54; Si -0.09 -0.80 -3.35; Si -2.60 2.30 -0.04; Si -3.37 -0.50 0.89; Si -0.73 2.21 -2.66"}, "hops": [{"top_eV": 0.73, "neighbours_at_the_top_Å": "O 2.64, O 2.66", "next_site_eV": 0.22, "neighbours_there_Å": "none (the nearest is O at 2.86)", "guest_moves_Å": 9.3, "film's_largest_move_Å": 0.1, "lesser_sites_passed": 2}, {"top_eV": 0.32, "neighbours_at_the_top_Å": "none (the nearest is O at 2.87)", "next_site_eV": 0.26, "neighbours_there_Å": "none (the nearest is O at 2.84)", "guest_moves_Å": 2.2, "film's_largest_move_Å": 0.1}], "film's_bonds_changed_at_the_end": "none", "lasting_change_in_the_film_eV": 0.0}}}, "doubts": ["Some of these results are doubtful; see the notes after them."], "notes_on_the_results": {"doubts": ["In cell 1 a clearly lower chain goes 9.5 Å, so the barrier depends much on the distance that is asked."]}, "run_times": ["further relaxations at one charge, in r²SCAN at the searches' cutoff, in our DFT code, 2 runs (111 atoms): 42 to 48 s each on one H100.", "a stretch of the search for hops, in r²SCAN at the searches' cutoff, in our DFT code, 2 runs (111 atoms): 331 to 385 s each on one H100.", "single points in r²SCAN, with the search for lower states, in our DFT code, 4 runs (110 to 111 atoms): 98 to 268 s each on 8 vCPUs (AMD EPYC 9755).", "single points in r²SCAN, then r²SCAN+rVV10, then PBEsol, with the search for lower states, in our DFT code, 4 runs (111 atoms): 74 to 93 s each on 8 vCPUs (AMD EPYC 9755).", "single points in HSE06, then DD-PBE0, with the search for lower states, in our DFT code, 4 runs (111 atoms): 18 to 23 s each on one H100.", "relaxations of the film with the guest taken out, in r²SCAN at the searches' cutoff, in our DFT code, 2 runs (110 atoms): 145 to 156 s each on 4 vCPUs (AMD EPYC 9755)."]}